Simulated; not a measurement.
{"material": "P-6m2 LiPd(10-10) on Pnma PtSi(101)", "family": "joints between two conductors", "design": {"substrate": "PtSi", "film": "LiPd", "fit": 1}, "method": "One abrupt interface between two stoichiometric slabs in vacuum, at 0 K, with the film strained to the substrate. Indices are on the axes of each space group's standard setting. Each crystal was relaxed beforehand in r²SCAN+rVV10 in VASP. The learned potential PET-MAD ranked its faces and endings, and with D3 chose the arrangement, and but for magnetic metals and some other magnets set the film's thinning and inner displacements and each slab's far face, which DFT holds as they are. r²SCAN+rVV10 in our DFT code (PAW, 480 eV, dipole correction) relaxed up to 6 Å on each side of the interface, and the same atoms of each slab alone, for up to three pairs of endings. The values are those of the pair with the highest work of separation less the cost of its two cuts, which is the potential's less what the bare slabs gain in DFT.", "check_against_measurements": {"summary": "The works were compared with published values for 30 pairs. The 6 pairs of solid elements, whose values rest on estimated surface energies, were 0.27 J/m² off (root mean square), but the 24 of a metal on a carbide, nitride or boride, mostly measured as liquid drops and then raised by 28% (the median by which the solid metals' calculated surface energies exceed their liquids' measured surface tensions), were 1.3 J/m² too high on average, and their differences hardly beat predicting none (1.15 against 1.26 J/m²). The work functions of 41 faces, nearly all of elements, were 0.31 eV off, and 0.11 eV too low on average. Works between other compounds, and the distance, are unchecked. About a fifth of the library was added after this comparison: most of its magnets, ordered alloys and semimetals, every crystal of over 24 atoms, and those with Pr, Nd or a noble gas.", "properties": {"work of separation": {"bar": "missed, with an error in a change of 1.18 J/m², against a bar of 0.45 and 1.44 for predicting no change", "least_change_taken_as_resolved": "1.45 J/m²"}, "contact potential": {"bar": "missed, with an error in a change of 0.41 eV, against a bar of 0.30 and 0.82 for predicting no change", "least_change_taken_as_resolved": "0.45 eV"}}}, "warnings": ["Nothing tests how far the two crystals would react in time, or whether this interface could be grown. Other faces, endings or oxygen contents can give very different values."], "substrate": {"formula": "PtSi", "space_group": "Pnma", "lattice_lengths_A": [5.611, 3.606, 5.932], "face": "(101)", "cells_in_the_ending": 1, "outer_planes_before_relaxing": "Pt₂Si, Si at 0.9 Å, Si at 1.7 Å, Pt₂Si at 2.5 Å", "on_the_relaxed_bare_face": "each element's outermost atom lies at a depth of 0.0 Å for Si and 0.1 Å for Pt", "bare_work_function_eV": 5.13}, "film": {"formula": "LiPd", "space_group": "P-6m2", "lattice_lengths_A": [2.76, 2.76, 4.127], "face": "(10-10)", "cells_in_the_ending": 1, "outer_planes_before_relaxing": "Pd, Li at 0.8 Å, Pd at 2.4 Å", "on_the_relaxed_bare_face": "each element's outermost atom lies at a depth of 0.0 Å for Pd and 0.5 Å for Li", "note": "The lattice lengths are the unstrained crystal's, and the bare levels the strained film's.", "bare_work_function_eV": 4.58}, "fit": "8 cells of LiPd(10-10) on 3 of PtSi(101), with [0001] along [10-1], in 88.3 Å² and 152 atoms; the film is strained by −1.1% and −2.0% in the plane and +1.4% along its normal", "values": {"work_of_separation_J_per_m2": 3.33, "shortest_distance_across_A": 2.29, "contact_potential_eV": -0.54}, "standard_errors": {}, "definitions": {"work_of_separation_J_per_m2": "The energy to part the interface into two relaxed slabs, with the film still strained.", "shortest_distance_across_A": "The shortest distance between an atom of the substrate and one of the film.", "contact_potential_eV": "The film's work function less the substrate's, on the bare faces that join."}, "search": ["the learned potential PET-MAD, with D3's dispersion, relaxed 32 placings, and has a work of separation of 3.58 J/m² for this one", "PtSi ends, before relaxing and in one cell of its face, in Pt₂Si, Si at 0.9 Å, Si at 1.7 Å, Pt₂Si at 2.5 Å", "LiPd ends, before relaxing and in one cell of its face, in Pd, Li at 0.8 Å, Pd at 2.4 Å"], "other_endings": [], "bonding": "shortest distance across 2.29 Å (Pd–Si, the film's atom first); contacts within 1.17 times their covalent radii and 0.7 Å of both atoms' shortest: Pd–Si 10.2 per nm² at 2.29–2.71 Å, Li–Pt 9.1 per nm² at 2.64–2.78 Å, Pd–Pt 18.1 per nm² at 2.75–3.11 Å", "structure": {"cell_A": [[0.0, 8.165, 0.0], [-10.818, 0.0, 0.0], [0.0, 0.0, 36.0]], "symbols": "Pt Pt Si Si Si Si Pt Pt Pt Pt Si Si Si Si Pt Pt Pt Pt Si Si Si Si Pt Pt Pt Pt Si Si Si Si Pt Pt Pt Pt Si Si Si Si Pt Pt Pt Pt Si Si Si Si Pt Pt Pt Pt Si Si Si Si Pt Pt Pt Pt Si Si Si Si Pt Pt Pt Pt Si Si Si Si Pt Pt Li Pd Li Pd Li Pd Li Pd Li Pd Li Pd Li Pd Li Pd Li Pd Li Pd Li Pd Li Pd Li Pd Li Pd Li Pd Li Pd Li Pd Li Pd Li Pd Li Pd Li Pd Li Pd Li Pd Li Pd Li Pd Li Pd Li Pd Li Pd Li Pd Li Pd Li Pd Li Pd Li Pd Li Pd Li Pd Li Pd Li Pd Li Pd Li Pd Li Pd", "substrate_atoms": 72, "positions_from_the_learned_potential_A": [[-4.51, 4.35, 6.67], [-6.31, 0.2, 6.71], [-6.31, 5.94, 6.58], [-6.31, 2.58, 7.24], [-4.51, 0.48, 8.14], [-4.5, 5.23, 8.82], [-4.51, 2.79, 9.07], [-6.3, 6.8, 9.1], [-4.5, 0.4, 10.59], [-6.32, 4.45, 10.65], [-6.31, 2.04, 10.77], [-6.31, 6.82, 11.47], [-4.51, 4.74, 12.24], [-4.5, 1.37, 12.92], [-4.5, 7.12, 13.08], [-6.31, 3.02, 13.1], [-4.52, 4.72, 14.64], [-6.31, 0.68, 14.63], [-6.3, 6.38, 14.81], [-6.31, 2.97, 15.56], [-4.48, 0.91, 16.47], [-4.58, 5.71, 16.96], [-4.54, 3.25, 17.09], [-6.29, 7.41, 16.98], [-0.91, 4.35, 6.67], [-2.71, 0.2, 6.71], [-2.71, 5.94, 6.58], [-2.71, 2.58, 7.24], [-0.9, 0.48, 8.14], [-0.89, 5.23, 8.82], [-0.91, 2.79, 9.07], [-2.7, 6.8, 9.1], [-0.9, 0.4, 10.59], [-2.71, 4.45, 10.65], [-2.7, 2.04, 10.77], [-2.7, 6.82, 11.47], [-0.9, 4.74, 12.24], [-0.9, 1.37, 12.93], [-0.91, 7.12, 13.08], [-2.71, 3.01, 13.13], [-0.9, 4.72, 14.62], [-2.72, 0.63, 14.68], [-2.71, 6.34, 14.89], [-2.71, 2.96, 15.59], [-0.9, 0.9, 16.37], [-0.89, 5.74, 16.9], [-0.86, 3.27, 17.05], [-2.71, 7.28, 17.1], [-8.12, 4.35, 6.67], [-9.92, 0.2, 6.71], [-9.92, 5.94, 6.58], [-9.92, 2.58, 7.24], [-8.11, 0.48, 8.14], [-8.11, 5.23, 8.82], [-8.12, 2.79, 9.07], [-9.91, 6.8, 9.1], [-8.11, 0.4, 10.59], [-9.92, 4.45, 10.65], [-9.91, 2.04, 10.77], [-9.92, 6.82, 11.47], [-8.11, 4.74, 12.24], [-8.11, 1.37, 12.92], [-8.11, 7.11, 13.07], [-9.91, 3.01, 13.11], [-8.11, 4.74, 14.65], [-9.89, 0.64, 14.65], [-9.91, 6.36, 14.88], [-9.9, 2.95, 15.55], [-8.12, 0.9, 16.55], [-8.07, 5.75, 16.97], [-8.12, 3.27, 17.06], [-9.94, 7.34, 17.07], [-2.37, 7.24, 29.42], [-1.02, 1.12, 28.42], [-1.0, 7.25, 26.92], [-2.36, 1.12, 26.03], [-2.36, 7.25, 24.47], [-1.01, 1.13, 23.6], [-1.01, 7.26, 22.06], [-2.37, 1.11, 21.17], [-10.44, 7.21, 19.67], [-1.01, 0.9, 18.71], [-2.37, 3.16, 29.42], [-1.02, 5.2, 28.42], [-1.0, 3.16, 26.92], [-2.36, 5.21, 26.03], [-2.36, 3.16, 24.47], [-1.0, 5.2, 23.68], [-1.02, 3.15, 21.98], [-2.37, 5.21, 21.38], [-10.53, 3.05, 19.53], [-1.03, 5.12, 19.09], [-5.07, 7.24, 29.42], [-3.72, 1.12, 28.42], [-3.71, 7.25, 26.92], [-5.06, 1.12, 26.03], [-5.06, 7.25, 24.47], [-3.71, 1.12, 23.6], [-3.76, 7.26, 22.03], [-5.08, 1.11, 21.17], [-2.39, 7.21, 19.72], [-3.77, 1.05, 18.77], [-5.07, 3.16, 29.42], [-3.72, 5.2, 28.42], [-3.71, 3.16, 26.92], [-5.06, 5.21, 26.03], [-5.06, 3.16, 24.47], [-3.73, 5.2, 23.66], [-3.71, 3.15, 22.01], [-5.09, 5.21, 21.25], [-2.38, 3.01, 19.36], [-3.64, 5.15, 18.99], [-7.78, 7.24, 29.42], [-6.43, 1.12, 28.42], [-6.41, 7.25, 26.92], [-7.77, 1.12, 26.03], [-7.77, 7.25, 24.47], [-6.42, 1.12, 23.6], [-6.44, 7.26, 22.01], [-7.76, 1.11, 21.16], [-5.14, 7.23, 19.44], [-6.43, 1.47, 18.59], [-7.78, 3.16, 29.42], [-6.43, 5.2, 28.42], [-6.41, 3.16, 26.92], [-7.77, 5.21, 26.03], [-7.77, 3.16, 24.47], [-6.42, 5.21, 23.63], [-6.43, 3.16, 22.07], [-7.76, 5.23, 21.21], [-5.04, 3.18, 19.72], [-6.39, 5.05, 18.61], [-10.48, 7.24, 29.42], [-9.13, 1.12, 28.42], [-9.11, 7.25, 26.92], [-10.47, 1.12, 26.03], [-10.47, 7.25, 24.47], [-9.11, 1.12, 23.6], [-9.09, 7.26, 22.02], [-10.48, 1.1, 21.19], [-7.76, 7.28, 19.32], [-9.12, 1.19, 18.78], [-10.48, 3.16, 29.42], [-9.13, 5.2, 28.42], [-9.11, 3.16, 26.92], [-10.47, 5.21, 26.03], [-10.47, 3.16, 24.47], [-9.1, 5.21, 23.65], [-9.13, 3.15, 22.02], [-10.46, 5.2, 21.35], [-7.8, 3.21, 19.72], [-9.21, 5.13, 18.9]], "relaxed_positions_A": [[-4.51, 4.35, 6.67], [-6.31, 0.2, 6.71], [-6.31, 5.94, 6.58], [-6.31, 2.58, 7.24], [-4.51, 0.48, 8.14], [-4.5, 5.23, 8.82], [-4.51, 2.79, 9.07], [-6.3, 6.8, 9.1], [-4.5, 0.4, 10.59], [-6.32, 4.45, 10.65], [-6.31, 2.04, 10.77], [-6.31, 6.82, 11.47], [-4.51, 4.74, 12.24], [-4.51, 1.39, 12.94], [-4.51, 7.14, 13.06], [-6.31, 3.04, 13.1], [-4.51, 4.78, 14.63], [-6.31, 0.69, 14.62], [-6.3, 6.4, 14.81], [-6.32, 2.98, 15.56], [-4.48, 0.94, 16.51], [-4.57, 5.74, 17.0], [-4.54, 3.3, 17.07], [-6.3, 7.41, 16.95], [-0.91, 4.35, 6.67], [-2.71, 0.2, 6.71], [-2.71, 5.94, 6.58], [-2.71, 2.58, 7.24], [-0.9, 0.48, 8.14], [-0.89, 5.23, 8.82], [-0.91, 2.79, 9.07], [-2.7, 6.8, 9.1], [-0.9, 0.4, 10.59], [-2.71, 4.45, 10.65], [-2.7, 2.04, 10.77], [-2.7, 6.82, 11.47], [-0.9, 4.74, 12.24], [-0.9, 1.39, 12.94], [-0.9, 7.15, 13.06], [-2.7, 3.03, 13.12], [-0.89, 4.79, 14.61], [-2.71, 0.65, 14.66], [-2.71, 6.38, 14.89], [-2.73, 2.98, 15.58], [-0.91, 0.94, 16.39], [-0.89, 5.77, 16.95], [-0.89, 3.31, 17.01], [-2.71, 7.31, 17.08], [-8.12, 4.35, 6.67], [-9.92, 0.2, 6.71], [-9.92, 5.94, 6.58], [-9.92, 2.58, 7.24], [-8.11, 0.48, 8.14], [-8.11, 5.23, 8.82], [-8.12, 2.79, 9.07], [-9.91, 6.8, 9.1], [-8.11, 0.4, 10.59], [-9.92, 4.45, 10.65], [-9.91, 2.04, 10.77], [-9.92, 6.82, 11.47], [-8.11, 4.74, 12.24], [-8.11, 1.39, 12.94], [-8.12, 7.15, 13.06], [-9.91, 3.04, 13.11], [-8.11, 4.79, 14.63], [-9.91, 0.66, 14.64], [-9.91, 6.4, 14.87], [-9.89, 2.98, 15.56], [-8.13, 0.94, 16.59], [-8.08, 5.76, 16.99], [-8.11, 3.31, 17.06], [-9.92, 7.35, 17.05], [-2.37, 7.27, 29.49], [-1.02, 1.14, 28.49], [-1.01, 7.27, 26.98], [-2.37, 1.14, 26.09], [-2.36, 7.27, 24.54], [-1.01, 1.15, 23.65], [-1.01, 7.28, 22.1], [-2.36, 1.13, 21.22], [-10.46, 7.25, 19.65], [-1.0, 0.97, 18.73], [-2.37, 3.18, 29.49], [-1.02, 5.22, 28.49], [-1.01, 3.19, 26.98], [-2.37, 5.23, 26.09], [-2.36, 3.19, 24.54], [-1.01, 5.22, 23.74], [-1.02, 3.16, 21.99], [-2.37, 5.24, 21.42], [-10.49, 3.07, 19.45], [-1.03, 5.12, 19.14], [-5.08, 7.27, 29.49], [-3.73, 1.14, 28.49], [-3.71, 7.27, 26.98], [-5.07, 1.14, 26.09], [-5.07, 7.27, 24.54], [-3.72, 1.14, 23.65], [-3.75, 7.28, 22.06], [-5.08, 1.15, 21.22], [-2.37, 7.25, 19.7], [-3.77, 1.08, 18.81], [-5.08, 3.18, 29.49], [-3.73, 5.22, 28.49], [-3.71, 3.19, 26.98], [-5.07, 5.23, 26.09], [-5.07, 3.19, 24.54], [-3.73, 5.23, 23.71], [-3.71, 3.17, 22.04], [-5.08, 5.22, 21.31], [-2.39, 3.03, 19.3], [-3.64, 5.19, 19.04], [-7.78, 7.27, 29.49], [-6.43, 1.14, 28.49], [-6.42, 7.27, 26.98], [-7.77, 1.14, 26.09], [-7.77, 7.27, 24.54], [-6.42, 1.14, 23.66], [-6.43, 7.28, 22.03], [-7.76, 1.15, 21.22], [-5.12, 7.26, 19.42], [-6.43, 1.4, 18.65], [-7.78, 3.18, 29.49], [-6.43, 5.22, 28.49], [-6.42, 3.19, 26.98], [-7.77, 5.23, 26.09], [-7.77, 3.19, 24.54], [-6.42, 5.24, 23.68], [-6.43, 3.18, 22.1], [-7.76, 5.23, 21.28], [-5.04, 3.2, 19.69], [-6.39, 5.13, 18.66], [-10.49, 7.27, 29.49], [-9.14, 1.14, 28.49], [-9.12, 7.27, 26.98], [-10.48, 1.14, 26.09], [-10.48, 7.27, 24.54], [-9.12, 1.14, 23.65], [-9.09, 7.28, 22.04], [-10.48, 1.12, 21.23], [-7.75, 7.29, 19.31], [-9.09, 1.18, 18.82], [-10.49, 3.18, 29.49], [-9.14, 5.22, 28.49], [-9.12, 3.19, 26.98], [-10.48, 5.23, 26.09], [-10.48, 3.19, 24.54], [-9.11, 5.23, 23.7], [-9.13, 3.17, 22.06], [-10.46, 5.22, 21.39], [-7.78, 3.23, 19.69], [-9.2, 5.19, 18.95]], "largest_force_eV_per_A": 0.017}, "run_times": ["structure search with the learned potential PET-MAD and D3 (152 atoms): 210 s on 16 vCPUs (AMD EPYC).", "r²SCAN+rVV10 relaxation of a slab in our DFT code, 3 runs (72 to 152 atoms): 41 to 184 s each on 16 vCPUs (AMD EPYC, Intel Xeon).", "r²SCAN+rVV10 single point of a slab in our DFT code, 3 runs (72 to 152 atoms): 57 to 333 s each on 16 vCPUs (AMD EPYC)."]}